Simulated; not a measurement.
{"formula": "Sc2TeS2", "space_group": "Immm", "property": "surface energy and band edges", "of": {"face": "(0 1 0)", "termination": "Sc2TeS2, with Sc2TeS2 at 2.54 Å beneath it as cut"}, "method": {"name": "r²SCAN+rVV10 on a slab, with HSE06 for the band edges that are marked so", "program": "dft", "known_error": "In our tests on ten faces, ionisation energies were on average 0.4 eV off in HSE06 and 0.8 in r²SCAN, and up to 1.1 and 1.7 too low (MgO), and seven faces' affinities 0.3 and 0.4 eV off on average, and up to 0.9 and 1.2; the surface energy is untested."}, "notes": ["The cut breaks 8.2 Sc–S (2.56 Å) bonds per nm², for the two new faces together.", "The slab is bare and stoichiometric. A learned potential (PET-OMat) chose its cut and starting positions, from which r²SCAN+rVV10 relaxed it, with its middle held. A reconstruction may have been missed.", "The values leave out spin–orbit coupling.", "The remaining notes are on the crystal's structure and ground state.", "Without spin–orbit coupling, a narrow gap in r²SCAN+rVV10 of a compound of Sb, Te, Hg or Tl can be too wide as well as too narrow."], "values": {"surface_energy_J_per_m2": 0.55, "ionisation_energy_eV": 5.48, "electron_affinity_eV": 4.44, "ionisation_energy_hse06_eV": 5.67, "electron_affinity_hse06_eV": 4.15, "gap_at_face_eV": 1.04, "tensile_surface_stress_averaged_over_directions_N_per_m": 0.9, "outer_atoms_move_out_from_slab_middle_A": {"Sc": -0.14, "Te": 0.56, "S": 0.04}}, "structure": {"cell": {"a": 3.9, "b": 5.079, "c": 12.531}, "sites": [["Sc", "4i", 0, 0, 0.1707], ["Te", "2b", 0, 0.5, 0.5], ["S", "4j", 0.5, 0, 0.3044]], "relaxed_in": "r²SCAN+rVV10", "starting_structure": "a calculated one, made by putting other elements into a structure from the Materials Project or the Crystallography Open Database and relaxing it with the learned potential PET-OMat", "slab": {"atoms": 40, "thickness_A": 20.3, "surface_cell": {"a": 3.9, "b": 12.53, "gamma": 90.0}}}, "ground_state": {"method": "r²SCAN+rVV10", "program": "dft", "energy_above_hull_meV_per_atom": 25, "magnetic_order": "none"}, "run_times": {"this_property": ["The learned potential PET-OMat, first guess at the structure, which DFT may not use (5 atoms): 8 s on 4 vCPUs (AMD EPYC).", "The learned potential PET-OMat, screening and relaxations of candidate slabs, 3 runs (at most 128 atoms): from 28 s (1 face) to 3.5 min (14 faces) on 16 vCPUs (AMD EPYC), summing to 4.8 min.", "r²SCAN+rVV10 relaxation in a fixed cell, 2 runs (cell with vacuum, 5 steps): 23 s (15 atoms, 15 k-points) and 52 s (30 atoms, 10 k-points) on 4 vCPUs (Intel Xeon 6975P-C).", "r²SCAN+rVV10 single point, 3 runs: from 4 s (5 atoms, 108 k-points) to 12 s (15 atoms, 18 k-points, cell with vacuum) on 4 vCPUs, summing to 20 s.", "r²SCAN+rVV10 single point (30 atoms, 12 k-points, cell with vacuum): 17 s on 16 vCPUs (Intel Xeon).", "r²SCAN+rVV10 relaxation in a fixed cell, 4 runs (cell with vacuum): from 24 s (30 atoms, 9 k-points, 5 steps) to 58 s (40 atoms, 10 k-points, 6 steps) on 16 vCPUs (Intel Xeon), summing to 2.5 min.", "r²SCAN+rVV10 single point, 4 runs (cell with vacuum): from 17 s (25 atoms, 18 k-points) to 42 s (30 atoms, 16 k-points) on 16 vCPUs (Intel Xeon), summing to 2.1 min.", "r²SCAN+rVV10 single point, 4 runs: from 15 s (10 atoms, 4×4×4 k-mesh) to 27 s (30 atoms, 4 k-points, cell with vacuum) on 4 vCPUs (Intel Xeon), summing to 86 s.", "r²SCAN+rVV10 single point with band energies, 3 runs (cell with vacuum): from 17 s (25 atoms, 18 k-points, bands at 32 k-points) to 62 s (40 atoms, 16 k-points, bands at 20 k-points) on 16 vCPUs, summing to 2.1 min.", "r²SCAN+rVV10 single point with band energies, 2 runs (5 atoms, bands at 1 k-point): 8 s (64 k-points) and 10 s (144 k-points) on 4 vCPUs (Intel Xeon).", "HSE06 single point with band energies (5 atoms, 144 k-points, bands at 6 k-points): 17 s on 16 vCPUs (AMD EPYC).", "HSE06 single point, 3 runs (cell with vacuum): from 32 s (15 atoms, 8 k-points) to 53 s (30 atoms, 4 k-points) on 16 vCPUs (Intel Xeon), summing to 2.2 min.", "Together these used 4.0 vCPU-hours.", "These runs were for 3 cuts of its faces together."]}}